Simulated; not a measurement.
{"formula": "Ag2HgSnSe3S", "space_group": "Cm", "property": "a calculation that gave no result", "of": {"calculation": "a switching path"}, "method": {"name": "a switching path, for the crystal as relaxed in r²SCAN+rVV10", "program": "The DFT code for the ground state"}, "notes": ["The remaining notes are on the crystal's structure and ground state.", "The ground state's two gaps alone don't show whether spin–orbit coupling has inverted the bands.", "r²SCAN+rVV10 puts Cu's and Ag's filled d levels too high, so such a compound's gap is typically 0.6 to 1.1 eV too narrow, and can close."], "structure": {"cell": {"a": 8.322, "b": 8.426, "c": 7.347, "beta": 124.2}, "sites": [["Ag", "4b", 0, 0.2289, 0], ["Hg", "2a", 0.5324, 0, 0.4838], ["Sn", "2a", 1.0208, 0, 0.4839], ["Se", "2a", 0.6487, 0, 0.2159], ["Se", "4b", 0.1242, 0.2418, 0.7356], ["S", "2a", 0.146, 0, 0.2554]], "relaxed_in": "r²SCAN+rVV10", "starting_structure": "a calculated one from the Open Quantum Materials Database"}, "ground_state": {"method": "r²SCAN+rVV10", "program": "dft", "energy_above_hull_meV_per_atom": 24, "magnetic_order": "none"}, "notes_on_the_results": {"notes": ["The polarisation would be the change from a reference, a non-polar structure halfway to the reversed crystal, and each one that DFT was given couldn't be relaxed, or changed too far as it relaxed. The search found only far references, which take a large shear, or a shift of over 1.2 Å for some atom or 0.56 Å as a root mean square. A real crystal may well not switch by so long a route. Of three far references that were found, DFT was given only the one that a learned potential, PET-OMat, chose after relaxing each itself. No value here is the potential's. In r²SCAN+rVV10 the crystal's own gap is only 0.12 eV, under our limit of 0.15 eV, below which a Berry phase may not be converged."]}, "run_times": {"this_calculation": ["The learned potential PET-OMat, screening of polarisation-switching paths (8 atoms, 3 paths): 19 s on 4 vCPUs (AMD EPYC).", "r²SCAN+rVV10 relaxation, 2 runs (8 atoms): 41 s (100 k-points, 18 steps) and 43 s (240 k-points, 9 steps) on 16 vCPUs (AMD EPYC).", "r²SCAN+rVV10 single point (8 atoms, 540 k-points): 19 s on 16 vCPUs (AMD EPYC).", "Together these used 29 vCPU-minutes."]}}